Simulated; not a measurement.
{"formula": "Ag3(AsO4)2", "space_group": "P-1", "property": "relaxed structure and formation energy", "method": {"name": "r²SCAN", "program": "dft", "known_error": "On oxides and halides in our tests, it missed measured formation enthalpies by 0.07 eV per atom and volumes by 1% on average. Its competing phases and elements may have used any of our builds. Put on one zero, their energies agreed within 0.13 meV per atom in nine of ten, but about one magnetic run in fifty ended in another state."}, "notes": ["The hull is built from a list of measured and predicted phases of these elements, in the same method. Most of those were relaxed by a learned potential and then loosely by DFT, which in a few left the potential's cell as it was.", "In our tests the cohesive energies of 22 transition metals missed by 0.4 eV per atom on average, and a compound carries its elements' errors in proportion.", "The states at the Fermi level are averaged over about 0.1 eV.", "A label such as Ag1 counts that element's sites, in the structure's order.", "The formation energy is relative to fcc Ag, black As (not its usual form) and O₂ molecules.", "Without a U, r²SCAN can turn an insulating oxide or halide with moments into a metal.", "r²SCAN can give a metal moments that are too large, or that the real one lacks, and can choose the wrong order."], "values": {"formation_energy_eV_per_atom": -0.77, "energy_above_hull_meV_per_atom": 40, "cohesive_energy_eV_per_atom": 3.62, "band_gap_eV": 0.0, "states_at_fermi_level_per_eV_per_atom": 0.16, "unenhanced_sommerfeld_coefficient_mJ_per_K2_per_mol_of_atoms": 0.37, "density_g_per_cm3": 5.48, "volume_Å3_per_atom": 14.01, "magnetic_order": "ferromagnetic", "kind_of_order_is_decided_in_this_method": true, "net_moment_μB_per_formula_unit": 1.0, "dimensions_of_bonding": 3, "is_polar": false, "nearest_neighbours_Å": {"As–O": 1.66, "Ag–O": 2.04}, "neighbours": {"Ag1": "6 O (2 at 2.04, 2 at 2.06 and 2 at 2.95 Å) [AgO₄ square, angles 87 to 93°; 2 more O at 3.47 Å]", "Ag2": "6 O (5 at 2.18 to 2.52 and 1 at 2.97 Å)", "As": "4 O at 1.66 to 1.74 Å [AsO₄ tetrahedron, angles 102 to 116°]", "O1": "1 As at 1.66 Å and 2 Ag at 2.27 and 2.97 Å", "O2": "1 As at 1.74 Å and 2 Ag at 2.04 and 2.18 Å", "O3": "1 As at 1.71 Å and 2 Ag at 2.06 and 2.52 Å", "O4": "1 As at 1.70 Å and 3 Ag (1 at 2.18, 1 at 2.28 and 1 at 2.95 Å)"}, "shortest_distances_of_other_pairs_Å": {"Ag–As": 3.15, "Ag–Ag": 3.45}, "lowest_mixture_of_other_formulas": [{"formula": "Ag2AsO4", "space_group": "Fddd", "share_of_atoms": 0.718, "formation_energy_eV_per_atom": -0.79, "structure_is_by_analogy": true}, {"formula": "AgAs2O6", "space_group": "C2/c", "share_of_atoms": 0.231, "formation_energy_eV_per_atom": -1.049, "structure_is_from": "our own calculations"}, {"formula": "O2", "space_group": "C2/m", "share_of_atoms": 0.051, "formation_energy_eV_per_atom": -0.028, "structure_is_from": "the Materials Project"}], "energy_above_that_mixture_meV_per_atom": 40}, "structure": {"cell": {"a": 5.012, "b": 5.919, "c": 6.826, "alpha": 73.35, "beta": 83.82, "gamma": 69.9}, "sites": [["Ag", "1a", 0, 0, 0], ["Ag", "2i", 0.276, 0.2434, 0.3229], ["As", "2i", 0.3778, 0.3307, 0.7804], ["O", "2i", 0.2052, 0.6266, 0.6639], ["O", "2i", 0.2301, 0.22, 0.0155], ["O", "2i", 0.291, 0.6805, 0.1683], ["O", "2i", 0.3681, 0.1298, 0.6482]], "relaxed_in": "r²SCAN", "before_relaxation": {"source": "a calculated one from the Open Quantum Materials Database", "space_group": "P-1", "cell": {"a": 5.202, "b": 5.732, "c": 6.697, "alpha": 69.36, "beta": 81.71, "gamma": 68.49}, "sites": [["Ag", "1a", 0, 0, 0], ["Ag", "2i", 0.2623, 0.2274, 0.3375], ["As", "2i", 0.3705, 0.3554, 0.7789], ["O", "2i", 0.2005, 0.6736, 0.6344], ["O", "2i", 0.2114, 0.2335, 0.0256], ["O", "2i", 0.3092, 0.654, 0.1701], ["O", "2i", 0.3525, 0.1306, 0.6669]]}}, "notes_on_the_results": {"notes": ["DFT reaches this structure both by itself and after a learned potential has taken the relaxation's first steps. No distortion of lower symmetry was looked for, except any that an order of spins or orbitals brings, so the crystal may be unstable against one.", "Through its 6 O, Ag1 shares edges with 2 As, and corners with 8 Ag (Ag–O–Ag 101 to 132°) and 2 As. Through its 6 O, Ag2 shares edges with 1 Ag and 1 As, and corners with 6 Ag (Ag–O–Ag 101 to 146°) and 4 As. Through its 4 O, As shares edges with 2 Ag, and corners with 5 Ag.", "Another structure of this formula, one built by analogy with a form of Cu₃As₂O₈, in space group P2_1/c, is level with the crystal, and its volume is about 3% smaller.", "It has no gap, as the valence and conduction bands overlap, by at least 0.51 eV."]}, "run_times": {"relaxation_and_ground_state": ["The learned potential PET-MAD, first guess at the structure, which DFT may not use (13 atoms): 15 s on 4 vCPUs (AMD EPYC).", "r²SCAN single point, 3 runs (13 atoms): from 14 s (112 k-points, light settings) to 29 s (60 k-points, spin-polarised) on 4 vCPUs (AMD EPYC), summing to 71 s.", "r²SCAN single point, 27 runs (spin-polarised): from 7 s (13 atoms, 112 k-points, light settings) to 3.6 min (52 atoms, 160 k-points) on 16 vCPUs (AMD EPYC), summing to 11 min.", "r²SCAN relaxation, 6 runs (spin-polarised): from 14 s (13 atoms, 100 k-points, 2 steps) to 2.4 min (26 atoms, 320 k-points, 6 steps) on 16 vCPUs (AMD EPYC), summing to 5.1 min.", "r²SCAN single point with band energies, 3 runs (13 atoms, 640 k-points, spin-polarised): from 55 s (bands at 45 k-points) to 78 s (bands at 634 k-points) on 16 vCPUs (AMD EPYC), summing to 3.1 min.", "Together these used 5.4 vCPU-hours."]}}